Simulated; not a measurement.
{"formula": "Ti6Sn2P", "space_group": "P-62m", "property": "surface energy and work function", "of": {"face": "(1 0 -1 0)", "termination": "Ti, with Sn at 0.25 Å beneath it as cut"}, "method": {"name": "r²SCAN on a slab", "program": "dft", "known_error": "In our r²SCAN tests, work functions were 0.2 eV too low on average and up to 0.7 (37 faces of 16 crystals), and five elements' mean surface energies within 21% of measurement; compounds' are untested."}, "notes": ["The surface stress is rough: in our test on one face of a metal, it went from 0.8 to 1.9 N/m with the mesh and the thickness.", "The cut breaks 23.6 Ti–Sn (2.79 to 2.87 Å) and 15.7 Ti–Ti (3.30 Å) bonds per nm², for the two new faces together.", "The slab is bare and stoichiometric. A learned potential (PET-OMat) chose its cut and starting positions, from which r²SCAN relaxed it. A reconstruction may have been missed, and no other thickness was tried.", "The values leave out spin–orbit coupling."], "values": {"surface_energy_J_per_m2": 1.8, "work_function_eV": 4.2, "tensile_surface_stress_averaged_over_directions_N_per_m": 1.7, "outer_atoms_move_out_from_slab_middle_A": {"Ti": -0.2}}, "structure": {"cell": {"a": 7.143, "c": 3.557}, "sites": [["Ti", "3f", 0.2371, 0, 0], ["Ti", "3g", 0.6265, 0, 0.5], ["Sn", "2c", "1/3", "2/3", 0], ["P", "1b", 0, 0, 0.5]], "relaxed_in": "r²SCAN", "starting_structure": "a calculated one from the Open Quantum Materials Database", "slab": {"atoms": 27, "thickness_A": 18.6, "surface_cell": {"a": 3.56, "b": 7.14, "gamma": 90.0}}}, "ground_state": {"method": "r²SCAN", "program": "dft", "energy_above_hull_meV_per_atom": 0, "magnetic_order": "none"}, "run_times": {"this_property": ["The learned potential PET-OMat, first guess at the structure, which DFT may not use (9 atoms): 9 s on 4 vCPUs (AMD EPYC).", "The learned potential PET-OMat, screening and relaxations of candidate slabs, 3 runs (at most 112 atoms): from 29 s (1 face) to 2.8 min (9 faces) on 16 vCPUs, summing to 4.1 min.", "r²SCAN relaxation in a fixed cell, 3 runs (27 atoms, cell with vacuum, 5 steps): from 24 s (36 k-points) to 75 s (33 k-points) on 16 vCPUs, summing to 2.3 min.", "r²SCAN single point, 3 runs (27 atoms, cell with vacuum): from 21 s (64 k-points) to 39 s (80 k-points) on 16 vCPUs (AMD EPYC), summing to 94 s.", "r²SCAN single point, 3 runs (9 atoms): from 36 s (1,216 k-points) to 2.5 min (1,520 k-points) on 4 vCPUs (Intel Xeon), summing to 4.7 min.", "Together these used 2.4 vCPU-hours.", "These runs were for 3 cuts of its faces together."]}}